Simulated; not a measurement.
{"formula": "Ba4CdIn", "space_group": "P4/mmm", "property": "relaxed structure and formation energy", "method": {"name": "r²SCAN", "program": "dft", "known_error": "On layered and molecular crystals in our tests, it missed measured formation enthalpies by 0.09 eV per atom on average, and without dispersion forces made volumes 4% too large. Its competing phases and elements may have used any of our builds. Put on one zero, their energies agreed within 0.13 meV per atom in nine of ten, but about one magnetic run in fifty ended in another state."}, "notes": ["A learned potential took the relaxation's first steps, and DFT finished it. No distortion of lower symmetry was looked for, except any that an order of spins or orbitals brings, so the crystal may be unstable against one.", "The hull is built from a list of measured and predicted phases of these elements, in the same method. Most of those were relaxed by a learned potential and then loosely by DFT, which in a few left the potential's cell as it was.", "The states at the Fermi level are averaged over about 0.1 eV.", "A label such as Ba1 counts that element's sites, in the structure's order.", "The formation energy is relative to bcc Ba, hcp Cd and tetragonal In.", "Our list of phases has no other structure of this formula, so none was compared."], "caution": "Some of these results are doubtful; see the notes after them.", "structure": {"cell": {"a": 4.285, "c": 15.685}, "sites": [["Ba", "2g", 0, 0, 0.3718], ["Ba", "2h", 0.5, 0.5, 0.1278], ["Cd", "1a", 0, 0, 0], ["In", "1d", 0.5, 0.5, 0.5]], "relaxed_in": "r²SCAN", "before_relaxation": {"source": "a calculated one from the Open Quantum Materials Database", "space_group": "P4/mmm", "cell": {"a": 4.307, "c": 15.188}, "sites": [["Ba", "2g", 0, 0, 0.3675], ["Ba", "2h", 0.5, 0.5, 0.1322], ["Cd", "1a", 0, 0, 0], ["In", "1d", 0.5, 0.5, 0.5]]}}, "values": {"formation_energy_eV_per_atom": -0.341, "energy_above_hull_meV_per_atom": 14, "cohesive_energy_eV_per_atom": 2.28, "band_gap_eV": 0.0, "states_at_fermi_level_per_eV_per_atom": 0.63, "unenhanced_sommerfeld_coefficient_mJ_per_K2_per_mol_of_atoms": 1.48, "density_g_per_cm3": 4.48, "volume_Å3_per_atom": 48.0, "magnetic_order": "ferromagnetic", "kind_of_order_is_decided_in_this_method": false, "net_moment_μB_per_formula_unit": 0.3, "dimensions_of_bonding": 2, "is_polar": false, "nearest_neighbours_Å": {"Ba–Cd": 3.63, "Ba–In": 3.64}, "neighbours": {"Ba1": "4 In at 3.64 Å and 5 Ba (1 at 4.02 and 4 at 4.29 Å)", "Ba2": "4 Cd at 3.63 Å and 5 Ba (1 at 4.01 and 4 at 4.29 Å)", "Cd": "8 Ba at 3.63 Å [cube]", "In": "8 Ba at 3.64 Å [cube]"}, "lowest_mixture_of_other_formulas": [{"formula": "Ba28In11", "space_group": "Imm2", "share_of_atoms": 0.591, "formation_energy_eV_per_atom": -0.395, "structure_is_by_analogy": true}, {"formula": "Ba2Cd", "space_group": "I4/mmm", "share_of_atoms": 0.227, "formation_energy_eV_per_atom": -0.261, "structure_is_from": "the Materials Project"}, {"formula": "BaCd", "space_group": "Pm-3m", "share_of_atoms": 0.182, "formation_energy_eV_per_atom": -0.346, "structure_is_from": "the Materials Project"}], "energy_above_that_mixture_meV_per_atom": 14}, "notes_on_the_results": {"notes": ["The strongest bonds, judged by their lengths, form layers, and the shortest contact between those is Ba–Ba at 4.88 Å.", "The relaxed crystal is itself among the listed phases, one from OQMD.", "The magnetic order is undecided, since no order with opposed spins was tried. DFT often gives a metal weak moments that the real one lacks, so this one's may not be real."]}, "run_times": {"relaxation_and_ground_state": ["The learned potential PET-MAD, first guess at the structure, which DFT may not use (6 atoms): 17 s on 4 vCPUs (AMD EPYC).", "r²SCAN single point, 4 runs (6 atoms): from 7 s (128 k-points, light settings) to 22 s (128 k-points, spin-polarised, light settings) on 4 vCPUs (AMD EPYC), summing to 60 s.", "r²SCAN relaxation, 3 runs (6 atoms, 5 steps): from 7 s (288 k-points) to 39 s (288 k-points, spin-polarised) on 16 vCPUs, summing to 70 s.", "r²SCAN single point with band energies (6 atoms, 288 k-points, bands at 102 k-points, spin-polarised): 13 s on 16 vCPUs (AMD EPYC).", "Together these used 27 vCPU-minutes."]}}